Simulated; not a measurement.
{"formula": "NbRuPt", "space_group": "Cmcm", "property": "optical response and colour of a metal", "method": {"name": "r²SCAN", "program": "dft", "known_error": "In our tests on 21 metals, its reflectance near 633 nm missed the measured one by 4 percentage points in the median, but by 19 to 28 in copper, TiN and AuAl₂, and in an earlier test by 38 in VN."}, "notes": ["The spectrum is that of independent particles, without local fields or spin–orbit coupling. The free electrons' damping isn't calculated, but taken as 0.1 eV. The transitions between bands are smeared by 0.1 eV, and their lifetimes, which would smooth peaks and dips, are left out.", "A reflectance is a flat surface's at normal incidence, and the colour is that of its mirror reflection in daylight. They and ε are means over polarisations. The film is free-standing and has that mean ε, and the sunlight is AM1.5G. The sphere is far smaller than the wavelength, and a value for a range is a mean over photon energy. The dip is the lowest clear local minimum from 390 to 750 nm, and its place is only rough.", "The lowest plasmon is taken as the first energy at which ε₁ rises through zero with an ε₂ under 2, or under 5 if that zero is sharp. The strongest peak of energy loss can lie far higher. Over 8 eV ε₁ often grazes zero, so the plasmon can be many eV wide, and another zero could have counted. Its energy hasn't been tested against measurement."], "caution": "The crystal's structure or ground state is in some doubt; see the notes after the results.", "values": {"unscreened_plasma_energy_of_free_electrons_eV": 4.87, "least_unscreened_plasma_energy_over_polarisations_eV": 3.93, "polarisation_of_plasmon_and_onset": "along c", "lowest_plasmon_eV": 13.03, "interband_onset_eV": null, "reflectance_percent": {"450 nm": 58, "550 nm": 61, "633 nm": 62, "650 nm": 62}, "permittivity_at_633_nm": {"ε1": 0.35, "ε2": 36}, "dip_in_reflectance": {"wavelength_nm": 460, "reflectance_percent": 58}, "interband_ε2": {"0.5 eV": 69, "0.75 eV": 56, "1 eV": 50, "1.25 eV": 45, "1.5 eV": 42, "2 eV": 35, "3 eV": 26, "5 eV": 11}, "colour_CIELAB": {"L*": 82, "a*": 0, "b*": 2, "C*": 2}, "sunlight_absorbed_by_an_opaque_piece_percent": 36, "daylight_through_a_10_nm_film_percent": 13, "width_of_hyperbolic_range_eV": 0.0, "absorption_of_a_small_sphere_in_water_um2_per_um3": {"400 to 700 nm": 8.7, "700 to 1350 nm": 3.2}, "mean_interband_ε2_from_800_to_2500_nm": 51}, "structure": {"cell": {"a": 3.968, "b": 11.728, "c": 3.998}, "sites": [["Nb", "4c", 0, 0.1013, 0.25], ["Ru", "4c", 0, 0.7511, 0.25], ["Pt", "4c", 0, 0.4188, 0.25]], "relaxed_in": "r²SCAN", "starting_structure": "a calculated one from the Alexandria database"}, "ground_state": {"method": "r²SCAN", "program": "dft", "energy_above_hull_meV_per_atom": 108, "magnetic_order": "none"}, "notes_on_the_results": {"notes": ["The free electrons' plasma energy is 4.87 eV (4.9 along a, 3.9 along b and 5.6 along c). The plasmon is given for light polarised along c, where the crystal conducts best. That polarisation's ε₁ first rises through zero at 1.23 eV, but with an ε₂ of 40 that is too damped to count as a plasmon. The lowest zero that is sharp, or has little loss, is the plasmon at 13.03 eV.", "For light polarised along c, the ε₂ of the transitions between bands is already over 1 at 0.3 eV, the lowest energy that is looked at, so no onset is given. A clear window, in which it stays under 1 just above the plasmon, is looked for only where the plasmon lies under 5 eV.", "At 633 nm, by axis, ε is 5.0 + 27i along a, −2.8 + 46i along b and −1.1 + 35i along c. Depending on the polarisation, it reflects 56% along a, 67% along b and 63% along c, a contrast of 11 points.", "The absorption of a small sphere of it in water has no strong, clear peak between 0.5 and 5 eV, but rises to 41 μm² per μm³ by 5 eV. The sphere's plasmon needs ε₁ near −3.5 and a small ε₂.", "From 1.69 eV to 3.44 eV, ε₁ is negative for one polarisation and positive for another, and that is the widest of several such stretches. But to count as hyperbolic it has to be larger in size than ε₂ in both, and no such range is 0.05 eV wide. Within that stretch it comes nearest at 3.00 eV, where ε is 6.2 + 26i along a, −6.6 + 26i along b and 0.92 + 26i along c.", "The remaining notes are on the crystal's structure and ground state.", "The crystal lies 108 meV per atom above another structure of this formula, one from our own calculations in space group Cmmm."]}, "run_times": {"this_property": ["r²SCAN single point with independent-particle optics (6 atoms, 648 k-points, 324-point k-mesh for the optics, 107 bands, k·p interpolation between the k-points): 93 s on 4 vCPUs (Intel Xeon)."]}}